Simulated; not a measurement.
{"formula": "C3H6Cl4N3O2P3", "space_group": "Cmc2_1", "property": "orbital make-up of the electronic states", "method": {"name": "r²SCAN+rVV10, with Löwdin's projections of the states", "program": "our DFT code", "known_error": "In our tests on 61 crystals, our DFT code and VASP agreed within 0.05 eV on a centre and 1 point on a share nine times in ten, but another choice of orbitals often changes a share by 10 to 60% of itself, and typically moves a centre by 0.1 eV, or by 0.3 for an early metal's d and 0.7 for a metal's p."}, "notes": ["Our DFT code projects the states on free atoms' orbitals, made orthogonal by Löwdin's method, and our own script averages over energy, so counts and shares are approximate.", "A shell's centre is the mean energy of the middle 80% of its filled states, over all its element's atoms, and its marks are the means around their 10% and 90% points. Its count includes its share of the bonds, so a formally empty shell has one too.", "Energies are from the valence-band top, and states are counted down to −12 eV. A shell may have gaps between its marks, so its centre is a mean and needn't be a level. Weight in a distant band can pull a mark far out, and the centre too.", "The shares of the highest filled and the lowest empty state are means over any states that are degenerate with them. Those within 0.3 eV can differ, since a flatter band nearby can outweigh that state.", "The remaining notes are on the crystal's structure and ground state.", "In a crystal of molecules, the gap in r²SCAN+rVV10 was typically 35 to 45% narrower than by G₀W₀ in our tests."], "caution": "Some of these results are doubtful; see the notes after them.", "structure": {"cell": {"a": 10.183, "b": 13.25, "c": 8.846}, "sites": [["C", "4a", 0, 0.0943, 0], ["C", "8b", 0.1216, 0.0352, 0.0413], ["H", "4a", 0, 0.1115, 0.8793], ["H", "4a", 0, 0.1651, 0.063], ["H", "8b", 0.1257, 0.0187, 0.1624], ["H", "8b", 0.2121, 0.0726, 0.0078], ["P", "4a", 0, 0.1326, 0.4737], ["P", "4a", 0, 0.3031, 0.6578], ["P", "4a", 0, 0.3243, 0.3476], ["O", "8b", 0.1227, 0.0608, 0.4587], ["N", "4a", 0, 0.1854, 0.6361], ["N", "4a", 0, 0.2059, 0.332], ["N", "4a", 0, 0.3731, 0.5113], ["Cl", "8b", 0.1516, 0.3437, 0.79], ["Cl", "8b", 0.1519, 0.3799, 0.2281]], "relaxed_in": "r²SCAN+rVV10", "starting_structure": "a measured one from the Crystallography Open Database"}, "values": {"filled_shells": {"C 2p": {"electrons_per_atom": 2.9, "centre_eV": -4.39, "lower_mark_eV": -8.1, "upper_mark_eV": -1.2}, "H 1s": {"electrons_per_atom": 0.7, "centre_eV": -4.55, "lower_mark_eV": -10.1, "upper_mark_eV": -1.3}, "P 3p": {"electrons_per_atom": 1.5, "centre_eV": -5.77, "lower_mark_eV": -8.9, "upper_mark_eV": -2.6}, "O 2p": {"electrons_per_atom": 4.8, "centre_eV": -3.79, "lower_mark_eV": -8.8, "upper_mark_eV": -0.8}, "N 2p": {"electrons_per_atom": 4.4, "centre_eV": -2.56, "lower_mark_eV": -8.2, "upper_mark_eV": -0.3}, "Cl 3p": {"electrons_per_atom": 5.2, "centre_eV": -2.52, "lower_mark_eV": -5.6, "upper_mark_eV": -0.9}}, "shares_within_0.3_eV_of_the_valence_band_top_percent": {"N 2p": 53, "O 2p": 21, "Cl 3p": 19, "C 2p": 2, "P 3p": 2, "H 1s": 2, "the rest": 2}, "shares_within_0.3_eV_of_the_conduction_band_bottom_percent": {"Cl 3p": 37, "P 3p": 17, "N 2p": 1, "C 2p": 1, "H 1s": 1, "O 2p": 1, "the rest": 42}, "shares_of_the_highest_filled_state_percent": {"N 2p": 51, "O 2p": 22, "Cl 3p": 20, "C 2p": 3, "H 1s": 2, "P 3p": 1, "the rest": 2}, "shares_of_the_lowest_empty_state_percent": {"Cl 3p": 36, "P 3p": 21, "H 1s": 1, "N 2p": 1, "O 2p": 1, "C 2p": 1, "the rest": 40}}, "ground_state": {"method": "r²SCAN+rVV10", "program": "our DFT code", "energy_above_hull_meV_per_atom": 179, "magnetic_order": "none"}, "notes_on_the_results": {"notes": ["What a shell has below the lowest energy that is counted, as in the 2s bands of N, O and F, is left out, so its count can be short. That limit may run through a band here, so the marks and centres of H 1s may depend on it.", "The rest of the states lies in shells that aren't named, such as most elements' outer s, or in no orbital, as between the atoms. At the conduction-band bottom it is so large that the named shells are a poor description.", "The remaining notes are on the crystal's structure and ground state.", "Its volume ends 6% smaller than in the measured structure from which it began. The calculation leaves out thermal and zero-point expansion."]}, "run_times": {"this_property": ["Our DFT code, r²SCAN+rVV10 single point with density of states (42 atoms, 3×3×3 k-mesh, 7×7×7 k-mesh for the density of states): 3.1 min on 16 vCPUs (Intel Xeon)."]}}